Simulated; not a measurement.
{"formula": "CoPtO2", "space_group": "R-3m", "property": "core-level shift in X-ray photoemission", "of": {"line": "O 1s", "reference": "IrO₂, in space group 136"}, "method": {"name": "r²SCAN without a U or spin–orbit coupling, with a core electron lifted to the Fermi level on one atom in a supercell of 64 atoms, and the valence electrons relaxed (ΔSCF). Our own script subtracts the reference crystal's result", "program": "VASP 6.6.1", "known_error": "In our tests on 43 lines of metals it missed the measured shifts by 0.3 eV on average, and Pd's and Pt's in intermetallics were about 0.6 too high."}, "notes": ["A positive shift is a higher binding energy than the reference's. The initial-state part is from the level's depth in the ground state, and the screening part is positive where the hole is screened less well than in the reference. Satellites, vibrations and surfaces are left out.", "The level's depth is from the crystal's own cell, and the screening part from two runs of the supercell with the same settings, with the hole and without. There the hole's atom is a species of its own, and the others may have softer PAW files.", "The reference was calculated at its measured structure."], "caution": "The crystal's structure or ground state is in some doubt; see the notes after the results.", "values": {"binding_energy_from_the_fermi_level_eV": 530.96, "binding_energy_shift_eV": 0.96, "initial_state_part_eV": 0.53, "screening_part_eV": 0.43, "counted_from": "the Fermi level", "reference_counted_from": "the Fermi level"}, "structure": {"cell": {"a": 2.825, "c": 17.808}, "sites": [["Co", "3a", 0, 0, 0], ["Pt", "3b", 0, 0, 0.5], ["O", "6c", 0, 0, 0.3879]], "relaxed_in": "r²SCAN+U (U = 2.3 eV on Co)", "starting_structure": "a calculated one from the Materials Project"}, "ground_state": {"method": "r²SCAN+U", "program": "our DFT code", "energy_above_hull_meV_per_atom": 0, "magnetic_order": "none"}, "notes_on_the_results": {"notes": ["The remaining notes are on the crystal's structure and ground state.", "The crystal comes out as a metal with its U, which suits insulators: a U favours moments, and an order of charges or orbitals that would open a gap can be missed."]}, "run_times": {"this_property": ["VASP, r²SCAN ground state with its core levels, 2 runs: 61 s (6 atoms, 1,408 k-points) and 81 s (4 atoms, 5,776 k-points) on 16 vCPUs (AMD EPYC).", "VASP, r²SCAN ΔSCF core-level binding energy from a ground state and a core-hole run, 2 runs: 11 min (64 atoms, 50 k-points) and 15 min (48 atoms, 75 k-points) on 16 vCPUs.", "Together these used 7.6 vCPU-hours.", "Its runs, timed or not, include those on its reference."]}}